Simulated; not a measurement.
{"formula": "Ga2O3", "space_group": "Pbcn", "property": "point defect", "of": {"defect": "Er on Ga's site"}, "method": {"name": "HSE06 supercell at one k-point, with the atoms held where r²SCAN left them after a search in PBEsol, and corrected for its size, with the 4f electrons of Er held in the core, as many as Er³⁺ has", "program": "VASP 6.6.1, with our DFT code for the band gap and the permittivities, and pydefect 0.10.1 for the correction", "known_error": "This sort of defect wasn't checked systematically, but donors' levels deeper than 0.1 eV were 0.3 eV from measured ones on average, and anion vacancies' 0.5 eV; any level at which the 4f shell of Er gains or loses an electron is missing, and so is any charge that needs one; it binds localised holes less deeply than our study in r²SCAN, by up to 2 eV in the widest gaps."}, "notes": ["Charges from +4 to −2 were calculated, in a supercell of 80 atoms whose images lie 10.0 Å apart. There, at one mean-value k-point, away from Γ, VASP relaxed 21 defect structures with PBEsol, and then, with r²SCAN, the best at each charge that the defect held. A relaxation stops, often at its first step in the second functional, once it is predicted to gain under 4 meV more in the first or 8 meV in the second, and that gain is counted. One that runs out of steps may have up to 50 meV left. The size correction (after Kumagai and Oba) uses a static permittivity of 13.2 to 19.3 by axis.", "An electron that might trap itself beside it wasn't sought.", "The remaining notes are on the crystal's structure and ground state.", "The gap in r²SCAN is typically 20 to 30% too narrow, by our tests."], "caution": "Some of these results are doubtful; see the notes after them.", "values": {"stable_charges": null, "transition_levels": null}, "structure": {"cell": {"a": 7.351, "b": 4.996, "c": 5.11}, "sites": [["Ga", "8d", 0.1138, 0.2473, 0.0286], ["O", "4c", 0, 0.9525, 0.25], ["O", "8d", 0.1538, 0.3925, 0.3971]], "relaxed_in": "r²SCAN", "starting_structure": "a calculated one from the Materials Cloud three-dimensional crystals database, as copied in the data set Massive Atomic Diversity"}, "ground_state": {"method": "r²SCAN", "program": "our DFT code", "energy_above_hull_meV_per_atom": 77, "magnetic_order": "none"}, "notes_on_the_results": {"notes": ["VASP then ran HSE06 on three of the defect's structures and on the perfect cell, with the atoms held. Those are the states that were stable in r²SCAN or might become so, and the hybrid hasn't tested any other charge. The valence-band top is the perfect cell's highest level, moved by r²SCAN's step from its k-point to the true top, and the gap of 4.3 eV is HSE06's by our DFT code.", "Its levels in HSE06 aren't settled, since the study in r²SCAN, with self-interaction taken out, traps a hole on it, and the hybrid binds it less than that study does, and by under 0.6 eV if at all, on a structure from that study.", "Counting from the valence-band top, the study from r²SCAN's energies, in the same gap, has (+2/+1) unsettled at 0.20 eV; (+1/0) at 0.95 eV. That study's energy at a charge of +1 isn't plain r²SCAN's, whose self-interaction tends to spread a carrier. The trapped hole's energy is taken from its orbital, as calculated in the same structure without that carrier.", "These further numbers aren't settled. By HSE06's own states, at +2, +1 and 0, the metastable (+1/0) lies 0.60 eV above the valence-band top, and (+2/0) lies 0.66 eV above the valence-band top.", "The remaining notes are on the crystal's structure and ground state.", "The crystal lies 77 meV per atom above another structure of this formula, a measured one (COD 2004987) in space group C2/m."]}, "run_times": {"this_property": ["Our DFT code, r²SCAN single point (20 atoms, 75 k-points): 8 s on 4 vCPUs (AMD EPYC).", "Our DFT code, HSE06 single point with band energies (20 atoms, 36 k-points, bands at 4 k-points): 67 s on 16 vCPUs (AMD EPYC).", "Our DFT code, r²SCAN single point with band energies (20 atoms, 96 k-points, bands at 4 k-points): 11 s on 4 vCPUs (AMD EPYC).", "Our DFT code, r²SCAN DFPT Γ-point phonons, permittivity and Born charges with their ground state (20 atoms, 75 k-points, further k-points of its own for the field's response): 37 s on 16 vCPUs (AMD EPYC).", "pydefect, finite-size charge corrections, 31 runs: 2 to 5 s each on 4 vCPUs (AMD EPYC), summing to 77 s.", "Its runs, timed or not, include those on the perfect crystal, and the semilocal search for the defect's structures."]}}